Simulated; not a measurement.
{"material": "amorphous In₅₄Sn₄₀Si₆ oxide", "nominal_atomic_percent": {"In": 19.78, "O": 63.37, "Si": 2.2, "Sn": 14.65}, "how_its_cells_were_made": "The learned potential PET-MAD-S 1.6 cooled 6 melts of about 101 atoms (starting temperature 3300 to 4000 K) at 73 to 88 K/ps, with its pressure corrected to DFT's, to 45% of their starting temperature, and then to 300 K in a few ps. VASP, in r²SCAN+rVV10 without spin, then relaxed each glass's atoms and volume at 0 K. Springs kept the hot anions from pairing. So fast a quench leaves more disorder than a real glass has, and the composition may really crystallise or unmix.", "cell": "Number 5 of 6. One cell's values scatter about the glass's.", "atoms_in_the_cell": {"In": 20, "O": 64, "Si": 2, "Sn": 15}, "structure": {"method": "A learned potential's quench, last relaxed in r²SCAN+rVV10 by our DFT code.", "cubic_cell_side_angstrom": 10.888, "positions_angstrom": {"In": [[2.62, 4.02, 8.74], [5.02, 6.72, 9.74], [4.78, 1.66, 9.32], [7.93, 3.83, 4.13], [2.69, 9.76, 3.1], [0.21, 3.96, 3.09], [8.22, 0.54, 6.55], [1.83, 7.18, 7.8], [7.87, 8.71, 4.13], [7.88, 1.2, 1.75], [6.18, 9.78, 8.76], [1.79, 0.56, 8.49], [10.49, 10.54, 0.73], [0.37, 7.58, 2.74], [10.44, 3.66, 7.8], [2.37, 8.7, 10.85], [5.8, 0.78, 4.1], [4.79, 3.99, 3.69], [0.39, 9.61, 5.87], [5.6, 7.03, 2.56]], "O": [[6.04, 0.02, 2.12], [5.39, 8.86, 7.01], [4.13, 10.41, 4.53], [1.8, 6.64, 0.71], [0.53, 1.18, 1.89], [3.85, 5.84, 3.18], [4.64, 3.81, 1.57], [2.16, 8.9, 6.71], [2.01, 3.62, 1.64], [6.32, 2.55, 10.55], [3.94, 10.8, 8.28], [2.12, 8.0, 4.01], [6.04, 4.81, 5.37], [3.78, 6.56, 6.33], [1.54, 10.82, 10.5], [5.24, 10.84, 10.51], [8.14, 9.76, 7.91], [9.57, 5.03, 4.4], [9.87, 7.16, 1.17], [2.33, 0.64, 6.4], [1.42, 2.93, 7.4], [9.16, 3.94, 9.6], [6.18, 6.3, 8.0], [5.72, 7.94, 4.35], [6.97, 3.68, 8.22], [10.56, 4.72, 0.88], [3.34, 7.85, 9.2], [3.03, 4.21, 4.99], [9.09, 6.86, 9.5], [0.97, 6.06, 6.14], [7.03, 5.6, 10.65], [8.5, 3.23, 1.03], [4.61, 2.26, 5.06], [0.86, 5.26, 8.94], [0.97, 2.44, 4.41], [4.19, 3.0, 7.64], [3.57, 0.93, 1.59], [6.51, 8.24, 10.11], [9.9, 0.24, 5.46], [7.31, 2.31, 5.61], [7.36, 8.1, 2.13], [0.08, 10.44, 7.96], [0.15, 2.47, 10.52], [10.39, 7.99, 7.03], [6.62, 2.51, 2.92], [6.52, 1.01, 8.16], [3.97, 9.3, 1.43], [9.96, 8.09, 4.34], [9.25, 1.94, 7.83], [1.09, 9.18, 1.6], [9.45, 2.55, 3.3], [8.66, 0.91, 10.71], [7.82, 7.21, 5.75], [6.76, 5.14, 2.72], [3.78, 4.96, 10.05], [9.16, 5.17, 7.18], [9.23, 10.68, 2.53], [1.13, 5.72, 3.3], [7.21, 10.47, 4.95], [2.8, 2.17, 9.78], [0.64, 8.02, 9.52], [9.22, 9.29, 10.56], [4.59, 6.7, 0.86], [1.09, 10.46, 4.11]], "Si": [[9.87, 3.47, 0.14], [4.74, 10.74, 1.15]], "Sn": [[5.79, 6.99, 6.11], [6.57, 4.04, 1.03], [1.94, 1.83, 0.7], [5.86, 3.24, 6.6], [7.89, 2.07, 9.29], [3.79, 9.96, 6.45], [3.2, 5.24, 1.19], [9.82, 8.97, 8.67], [8.11, 7.73, 0.34], [2.5, 2.45, 5.67], [10.57, 0.92, 3.73], [0.09, 6.32, 10.56], [7.85, 5.43, 8.72], [2.51, 6.17, 4.76], [9.77, 6.52, 5.74]]}}, "density": {"method": "The volume that VASP's r²SCAN+rVV10 gave after the learned potential's quench.", "known_error": "It was 4% from the measured density (root mean square) in 45 oxide glasses and dense films.", "g_per_cm3": 6.63}, "thermal_conductivity": {"method": "Calculated by the harmonic theory of Allen and Feldman, in r²SCAN+rVV10 without spin, by our plane-wave PAW DFT code. That relaxed the cell's atoms again at its volume, to 0.003 eV/Å, and found its force constants by perturbation theory, at 500 eV and Γ. They were interpolated to 4×4×4 wavevectors, with the long-ranged forces of the Born charges. A mode's diffusivity sums its couplings to the others by the heat flux, and we gave that sum's delta function a Gaussian's standard deviation of 1 meV, which is four spacings of the lower half of the modes. The modes have Bose–Einstein statistics, and the structure is frozen at every temperature. Anharmonicity, the long free paths of sound waves, any electrons' heat and a film's interfaces are left out.", "known_error": "It usually reads low, and it failed its check on films. For about 55 bulk oxide glasses at room temperature, it gave a median 0.8 of the measured value, and 0.65 to 1.1 for eight in ten. About a quarter of those were measured as diffusivities, which we multiplied by our own heat capacities. For 19 oxide and nitride films the median was 0.8 too, but that range was 0.5 to 1.6, and it predicted the changes between one laboratory's films no better than assuming none. In–Zn and In–Ga–Zn oxides read 0.45 to 0.75, and no oxide of Hf or Zr could be checked. Other temperatures are nearly unchecked, and the cold values can be much lower still, as Si₃N₄'s was at 100 K.", "at_300_k_w_per_m_k": 0.807, "along_x_y_and_z_at_300_k_w_per_m_k": [0.831, 0.747, 0.844], "by_temperature_w_per_m_k": {"100 K": 0.461, "150 K": 0.603, "200 K": 0.698, "250 K": 0.763, "300 K": 0.807, "400 K": 0.862, "500 K": 0.891, "600 K": 0.909}}, "dielectric_response": {"method": "Perturbation theory in r²SCAN+rVV10 by our DFT code, on a shifted 2×2×2 mesh, with the ions' part from the harmonic modes at Γ. One soft mode can dominate that part in a cell.", "known_error": "These weren't themselves checked against measurements. In 356 oxide cells both constants were a median 2% above those of a method in VASP, whose static constant erred by about 25% against measured oxides. That one was 1.6 to 1.8 times too high for five of nine films with much La or Zr, and only 0.4 to 0.6 of the four highest measured constants, those of Nb₂O₅, SrTa₂O₆, LaLuO₃ and a bismuth borate.", "electronic_dielectric_constant": 4.28, "static_dielectric_constant": 16.8, "mean_born_charges_e": {"In": 3.35, "O": -2.1, "Si": 3.3, "Sn": 4.08}}, "run_times": ["r²SCAN+rVV10 relaxation, perturbation theory with a field and Allen–Feldman sums in our DFT code (101 atoms): 686 s on 16 vCPUs (AMD EPYC)."]}